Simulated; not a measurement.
{"formula": "Mn7Pd9", "space_group": "I4/mmm", "property": "dilute substitutional solute", "of": {"solute": "Sn"}, "method": {"name": "r²SCAN supercell, relaxed in a fixed cell and corrected for its strain", "program": "dft", "known_error": "In pure non-magnetic metals, plain r²SCAN missed 22 measured heats of solution by 0.13 eV on average and up to 0.5, 32 changes of volume by 0.6 Å³ and up to 3.8, with transition metals' the worst, and 18 bindings with a vacancy by 0.07 eV and up to 0.2, and all three heats at saturation were 0.3 to 0.7 eV too high; no compound was checked; no magnet was checked in this functional."}, "notes": ["An element's sites are numbered in the order in which the structure lists them.", "The remaining notes are on the crystal's structure and ground state.", "r²SCAN can give a metal moments that are too large, or that the real one lacks, and can choose the wrong order.", "r²SCAN's large moments on Mn made several metals' volumes over 5% too large in our tests."], "values": {"replaces": "Mn", "site": ["Mn", "2a", 0, 0, 0], "heat_of_solution_from_its_element_eV": -1.16, "chemical_potential_of_the_replaced_atom_for_that_heat_from_its_element_eV": -0.88, "heat_of_solution_at_saturation_eV": -0.08, "change_of_volume_Å3_per_solute_atom": 5.2}, "structure": {"cell": {"a": 8.037, "c": 7.321}, "sites": [["Mn", "2a", 0, 0, 0], ["Mn", "4c", 0, 0.5, 0], ["Mn", "8h", 0.2589, 0.2589, 0], ["Pd", "2b", 0, 0, 0.5], ["Pd", "16n", 0, 0.2518, 0.2399]], "relaxed_in": "r²SCAN", "starting_structure": "a calculated one from the Materials Cloud three-dimensional crystals database, as copied in the data set Massive Atomic Diversity"}, "ground_state": {"method": "r²SCAN", "program": "dft", "energy_above_hull_meV_per_atom": 0, "magnetic_order": "ferrimagnetic"}, "notes_on_the_results": {"notes": ["One atom of Sn took the place of one of Mn or Pd in a ferrimagnetic supercell of 64 atoms that repeats every 10.9 Å, and the atoms were relaxed in the fixed cell. Each of five unlike sites was calculated.", "Its heat of solution on Mn1 is −1.16 eV, counted from grey Sn (space group Fd-3m), so dissolving it gives off heat. That is for the growth of the host that favours the solute most, with a chemical potential, counted from the element at 0 K, of −0.88 eV for Mn, in equilibrium with solid MnPd₂ from the Materials Project. The heat would be −1.02 eV on Mn2, −1.00 eV on Mn3, −0.74 eV on Pd1 and 0.38 eV on Pd2, in the growth that favours each. So those differences needn't be site preferences. The Sn prefers the site of Mn1 to that of Pd1 by 0.53 eV where the host is grown poorest in Mn, and the site of Mn1 to that of Pd1 by 0.27 eV where it is poorest in Pd. At saturation the heat on Mn1 is −0.08 eV, with chemical potentials, counted from the elements at 0 K, of −0.94 eV for Sn and −0.74 eV for Mn, in equilibrium with solid MnPd from the Materials Project and solid Pd₃Sn from the Materials Project. With little or no cost even then, it may dissolve far beyond the dilute limit, or form a compound that isn't listed. r²SCAN puts grey tin about 0.1 eV too low beside the metal, which raises a heat that is counted from it.", "With the Sn on Mn1, relaxing moves the nearest atoms: 8 Pd by 0.02 Å outwards; 4 Mn by 0.07 Å outwards. The Sn stays on the site, and as nearest neighbours has 8 Pd at 2.70 Å and 4 Mn at 3.02 Å. By the cell's stress and the host's bulk modulus, each atom of Sn would swell the crystal by 5.2 Å³, or 35% of a mean atom's volume. The Sn has next to no moment. It changes the crystal's net moment by +5.33 μB.", "On Mn2 the Sn would change the volume by +5.4 Å³, and has 8 Pd at 2.68 to 2.78 Å and 4 Mn at 2.93 Å. On Mn3 it would change the volume by +5.1 Å³, and has 9 Pd at 2.74 Å and 3 Mn at 2.93 to 3.05 Å. On Pd1 it would change the volume by +4.2 Å³, and has 8 Pd at 2.74 Å and 4 Mn at 2.92 Å. On Pd2 it would change the volume by +5.6 Å³, and has 5 Pd at 2.68 to 2.81 Å and 7 Mn at 2.79 to 2.86 Å.", "No site between the atoms was calculated. Each cell was relaxed again after the Sn had been pushed 0.3 Å off its place, so that no symmetry could hold it. That gained no more than 0.02 eV. A lower form may still have been missed. Zero-point motion and the entropy of vibrations are left out."]}, "run_times": {"this_property": ["Choice of a supercell: 1 s on 16 vCPUs (AMD EPYC).", "r²SCAN single point (16 atoms, 576 k-points, spin-polarised): 16 s on 16 vCPUs (AMD EPYC).", "r²SCAN single point, 7 runs (spin-polarised): from 26 s (16 atoms, 576 k-points) to 6.9 min (64 atoms, 144 k-points) on 16 vCPUs (AMD EPYC), summing to 20 min.", "r²SCAN relaxation in a fixed cell, 15 runs (64 atoms, 16 k-points, spin-polarised): from 34 s (4 steps) to 3.0 min (5 steps) on 16 vCPUs (AMD EPYC), summing to 24 min.", "Together these used 12 vCPU-hours.", "Its runs, timed or not, include those on the perfect crystal, but not any shared ones behind its elements' energies and its competing phases."]}}